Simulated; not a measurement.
{"formula": "NaPaNp2O8", "space_group": "C2", "property": "refractive index and optical absorption", "method": {"name": "r²SCAN by independent particles, moved to HSE06's gap, without excitons, local fields, phonons or spin–orbit coupling", "program": "dft", "known_error": "We have no test on magnets, and in our tests on 54 other crystals with direct gaps over 1.2 eV, it missed the refractive index measured below the gap by 3% on average."}, "notes": ["Spin–orbit coupling, which is left out, splits a partly filled f shell, and may change the gap and this spectrum markedly.", "The onsets share the error of HSE06's gap. We have no test on such magnets, and in our tests on four magnetic dioxides of actinides HSE06 missed the measured gap by 0.3 eV on average.", "Coordinates of k are in the reciprocal axes of the conventional cell.", "The remaining notes are on the crystal's structure and ground state.", "Few compounds of Pa have been made, so a missing competing phase is likelier than usual.", "A partly filled 5f shell has several states in r²SCAN, and a calculation can end in one that is up to 0.1 eV per atom above the lowest, with another gap and another ranking of the magnetic orders. An order of the 5f electrons can distort a crystal far more here than it really does: in our tests it strained a cubic one by 3.5%.", "The ground state's moments on neptunium are the spins alone, without the orbital moments that spin–orbit coupling brings. The real moments on neptunium, and their order, may be quite different, or they may vanish.", "r²SCAN puts the filled 5f levels of neptunium too high and the empty ones too low, so the real gap may be much wider than r²SCAN's, as it was by 1.5 to 2 eV in our tests of three dioxides.", "With spin–orbit coupling a gap in r²SCAN is usually too narrow, so it needn't be nearer the real one than the gap without.", "r²SCAN can choose the wrong magnetic order, or give one to a crystal that really has none."], "caution": "Some of these results are doubtful; see the notes after them.", "values": {"refractive_index_at_long_wavelengths": 2.2, "electronic_permittivity": 4.82, "refractive_index_at_589_nm": 2.26, "refractive_index_at_589_nm_by_polarisation": {"along b": 2.1, "at 59° from a": 2.21, "at 28° from c": 2.46}, "birefringence_at_long_wavelengths": 0.338, "birefringence_at_589_nm": 0.362, "abbe_number": 24, "onset_of_direct_absorption_at_1_per_μm_eV": 3.32, "onset_above_band_gap_eV": 0.13, "onset_of_direct_absorption_at_10_per_μm_eV": 4.77, "direct_absorption_at_589_nm_per_μm": 0, "efficiency_of_an_ideal_solar_cell_0.5_μm_thick_by_direct_absorption_percent": 1.8}, "structure": {"cell": {"a": 7.295, "b": 7.961, "c": 6.22, "beta": 121.14}, "sites": [["Na", "2a", 0, 0, 0], ["Pa", "2b", 0, 0.7613, 0.5], ["Np", "2a", 0, 0.5114, 0], ["Np", "2b", 0, 0.2456, 0.5], ["O", "4c", 0.1021, 0.5163, 0.7486], ["O", "4c", 0.106, 0.2422, 0.2617], ["O", "4c", 0.1322, 0.7616, 0.2603], ["O", "4c", 0.158, 0.9923, 0.7278]], "relaxed_in": "r²SCAN", "starting_structure": "a calculated one from the Alexandria database"}, "ground_state": {"method": "r²SCAN", "program": "dft", "energy_above_hull_meV_per_atom": 41, "magnetic_order": "ferrimagnetic"}, "notes_on_the_results": {"notes": ["Every transition is moved up by 2.09 eV, which makes the least direct gap 3.27 eV, as in HSE06. The band gap in HSE06 is 3.20 eV, and without a phonon or the flip of a spin nothing is absorbed between the two.", "The transition across r²SCAN's least direct gap, at the zone-boundary point k = (0, 0, 0.5), is forbidden or nearly so: its Kane energy 2|p|²/m is under 0.01 eV. No transition at that point up to 3.0 eV higher has a mean Kane energy of 1 eV.", "The polarisations' onsets lie close together: their spread, from where one reaches 1 per μm to where all do, is 0.03 eV.", "Up to 10 eV, the mean ε₂, smoothed by 0.1 eV, has peaks of 0.95 at 4.1 eV and 5.2 at 6.7 eV.", "Sunlight (AM1.5G) offers 1.1 mA/cm² above the band gap of 3.20 eV, of which a film 500 nm thick on a mirror, with no reflection at its front, absorbs 0.7 by direct transitions. With only the radiative loss of a perfect absorber with that gap, a film's efficiency would be 1.8%. That is as uncertain as the absorption near the edge.", "The shift exceeds the gap that it corrects, so the strength of the absorption near the edge is uncertain. Where that absorption is strong, the index is uncertain too, even at long wavelengths. In a magnet one shift for all transitions is crude, and those within an ion's own shell, which colour many such crystals, are missing. With Pa and Np, spin–orbit coupling could lower the edge by anything from almost nothing to about 1.2 eV, and no value from this spectrum is corrected for that. If p, d or f levels of Pa and Np form a band edge, spin–orbit coupling mixes them, which can brighten a weak or forbidden transition, though not one that parity forbids. r²SCAN misplaces the f levels of Pa and Np, so the transitions from or to them are unreliable.", "The remaining notes are on the crystal's structure and ground state.", "The crystal's relaxation began in space group I-4m2 with 12 atoms in the primitive cell, and didn't keep that symmetry.", "Against the structure on which the magnetic orders were first compared, the lowest one's relaxation strains the crystal by up to 5.7% and shifts atoms by up to 0.28 Å."]}, "run_times": {"this_property": ["HSE06 single point with band energies, 2 runs (12 atoms, 45 k-points, bands at 6 k-points, spin-polarised): 1.8 to 2.0 min each on 16 vCPUs (AMD EPYC).", "PBEsol+U single point, 2 runs (12 atoms, 16 k-points, spin-polarised): 16 to 19 s each on 4 vCPUs (Intel Xeon).", "PBEsol+U search for the lowest filling of the orbitals (12 atoms, 16 k-points, spin-polarised, light settings): 56 s on 4 vCPUs (Intel Xeon).", "r²SCAN single point with independent-particle optics, 2 runs (12 atoms, 294 k-points, spin-polarised): 61 s (1 k-point for the optics, 52 empty bands) and 2.2 min (71 empty bands, k·p interpolation between the k-points) on 16 vCPUs.", "Together these used 2.0 vCPU-hours."]}}